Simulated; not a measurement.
{"formula": "SnO2", "space_group": "P4_2/mnm", "property": "an insulator's optical gap, which is its quasiparticle gap less the exciton's binding", "method": {"name": "G₀W₀ with the Wannier–Mott model, starting from the crystal as relaxed in r²SCAN", "program": "dft", "as_run": ["Optical gap by G₀W₀, with the Wannier–Mott model in place of the Bethe–Salpeter equation, in the DFT code, from r²SCAN's states on its structure from r²SCAN. Spin–orbit coupling, phonons and the ions' screening are left out."], "by_quantity": ["optical gap: G₀W₀ and the Wannier–Mott model, for the lowest exciton, which may be dark or indirect; with the binding by the Wannier–Mott model"], "in_general": "The lowest singlet exciton's binding energy is taken off G₀W₀'s gap from r²SCAN, which copper can make 1 eV too low. Spin–orbit coupling, phonons and the ions' screening are left out. The result missed 45 measured optical gaps above 3 eV by 0.4 eV on average, against HSE06's 0.8. It was 0.3 eV too high in d⁰ and f⁰ oxides under 5 eV, probably partly because our basis is incomplete, and averaged 0.3 too low above 5 eV. The DFT code calculates the quasiparticle levels and solves the equation. Our own scripts extrapolate both in k-points and basis, subtract the binding from the gap, and use the Wannier–Mott formula for an exciton that is too wide.", "caveats": ["No parameter was fitted to measurement, but r²SCAN is G₀W₀'s usual start here because it came nearest to measured gaps in tests, which may have included this crystal."]}, "notes": ["Optical gap by G₀W₀, with the Wannier–Mott model in place of the Bethe–Salpeter equation, in the DFT code, from r²SCAN's states on its structure from r²SCAN. Spin–orbit coupling, phonons and the ions' screening are left out."], "caution": "Some of these results are doubtful; see the notes after them.", "structure": {"cell": {"a": 4.76, "c": 3.201}, "sites": [["Sn", "2a", 0, 0, 0], ["O", "4f", 0.3059, 0.3059, 0]], "relaxed_in": "r²SCAN", "starting_structure": "a measured one from the Crystallography Open Database"}, "values": {"optical_gap_by_G₀W₀_and_the_Wannier–Mott_model_in_eV": "3.16 (with the binding by the Wannier–Mott model)", "energy_of_the_lowest_direct_exciton_by_G₀W₀_and_the_Wannier–Mott_model_in_eV": 3.16, "excess_of_the_least_direct_gap_over_the_band_gap_by_G₀W₀_before_the_exciton_in_eV": 0, "binding_energy_of_the_exciton_that_the_optical_gap_counts_in_eV": "0.15 (by the Wannier–Mott model)", "band_gap_by_G₀W₀_before_the_exciton_in_eV": 3.31, "is_found_to_have_a_dark_or_weak_lowest_exciton_with_no_bright_line_within_0.4_eV_(counted_as_no_if_its_brightness_isn't_calculated)": false}, "notes_on_the_results": {"notes": ["Band gap by G₀W₀: 3.31 eV, direct, at Γ.", "The exciton is too wide for the equation's k-meshes, so its binding there isn't settled. The Wannier–Mott model stands in, with r²SCAN's masses and an electronic permittivity of 4.12 by perturbation theory. It gives a binding energy of 0.15 eV. The exciton's brightness isn't calculated.", "Optical gap: 3.16 eV, with a numerical error of about 0.10 eV.", "Spin–orbit coupling changes r²SCAN's gap by under 0.02 eV, which isn't included."], "on_the_method": {"caveats": ["The exciton is too wide for the equation's k-meshes, so its binding there isn't settled. The Wannier–Mott model stands in, with r²SCAN's masses and an electronic permittivity of 4.12 by perturbation theory. It gives a binding energy of 0.15 eV."], "uncertainty_of_the_calculation": {"optical gap": "0.1 eV"}}}, "run_times": {"this_calculation": ["G₀W₀@r²SCAN quasiparticle energies with their ground state, 6 runs (6 atoms): from 32 s (8 k-points, 191 bands, 100 eV screening cutoff) to 24 min (8 k-points, 1,351 bands, 400 eV screening cutoff) on 4 vCPUs (Intel Xeon), summing to 41 min.", "r²SCAN single point with band energies, 3 runs (6 atoms): from 2 s (175 k-points, bands at 32 k-points) to 17 s (504 k-points, bands at 53 k-points) on 4 vCPUs (Intel Xeon), summing to 30 s.", "r²SCAN DFPT permittivity and Born charges with their ground state (6 atoms, 300 k-points, 1,200-point k-mesh for the field's response in a reduced basis, 1,600-point k-mesh for the sum of the electric susceptibility): 78 s on 4 vCPUs (Intel Xeon).", "BSE@r²SCAN singlet and triplet excitons with their ground state and RPA screening, 4 runs (6 atoms, 5 valence and 1 conduction band, 58 empty bands in the screening, 50 eV screening cutoff): from 4 s (64 k-points) to 16 min (1,000 k-points) on 16 vCPUs, summing to 18 min.", "r²SCAN+SOC single point with band energies (6 atoms, 175 k-points, with a search for the band edges over many further k-points): 13 s on 16 vCPUs (Intel Xeon).", "Together these used 7.6 vCPU-hours."]}}